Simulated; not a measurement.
{"formula": "HfF4", "space_group": "C2/c", "property": "spin–orbit splittings at the band edges", "method": {"name": "r²SCAN with spin–orbit coupling", "program": "dft", "known_error": "In our tests on 11 semiconductors with no atom heavier than tellurium, r²SCAN's split-off energies were typically 5% under the measured ones (in Carrier and Wei, arXiv:cond-mat/0403409), while its gaps are usually too narrow, and its spin splittings have had only one test against measurement (Sakano et al., arXiv:1205.3005)."}, "notes": ["The bands, and so the gap, were made self-consistent with spin–orbit coupling, with no atom moved.", "The crystal has an inversion, which with time reversal keeps every level twofold, so no band's spins are split.", "Coordinates of k are in the reciprocal axes of the conventional cell.", "The remaining notes are on the crystal's structure and ground state.", "A real form can lie above another if it is made at high pressure or temperature. DFT can also misrank two forms, as r²SCAN puts rutile above anatase, and hcp Co above bcc.", "The gap of a halide in r²SCAN is typically 25 to 35% too narrow, by our tests."], "values": {"r²SCAN_gap_without_the_coupling_eV": 6.15, "r²SCAN_gap_with_the_coupling_eV": 6.14, "valence_top_at": "near k = (0.67, 0, −0.62)", "conduction_bottom_at": "Γ", "valence_spin_splitting_meV": 0, "valence_spin_splitting_coefficient_α_eV_Å": 0, "conduction_spin_splitting_meV": 0, "conduction_spin_splitting_coefficient_α_eV_Å": 0}, "structure": {"cell": {"a": 11.754, "b": 9.912, "c": 7.68, "beta": 126.14}, "sites": [["Hf", "4e", 0, 0.2142, 0.25], ["Hf", "8f", 0.2054, 0.4287, 0.8333], ["F", "4c", 0.25, 0.25, 0], ["F", "4e", 0, 0.6072, 0.25], ["F", "8f", 0.1094, 0.2921, 0.5751], ["F", "8f", 0.1171, 0.0536, 0.4555], ["F", "8f", 0.1183, 0.3796, 0.2826], ["F", "8f", 0.1233, 0.1535, 0.1504], ["F", "8f", 0.212, 0.4706, 0.1063]], "relaxed_in": "r²SCAN", "starting_structure": "a measured one from the Crystallography Open Database"}, "ground_state": {"method": "r²SCAN", "program": "dft", "energy_above_hull_meV_per_atom": 6, "magnetic_order": "none"}, "notes_on_the_results": {"notes": ["Without the coupling, neither edge is a threefold level that lies clear of the other bands, so no split-off energy is given.", "The remaining notes are on the crystal's structure and ground state.", "The crystal lies 6 meV per atom above another structure of this formula, one built by analogy with a form of ZrF₄, in space group P4_2/m."]}, "run_times": {"this_property": ["r²SCAN+SOC single point with band energies (30 atoms, 3×3×3 k-mesh, with a search for the band edges over many further k-points): 33 s on 16 vCPUs (AMD EPYC)."]}}